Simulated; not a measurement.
{"formula": "C12H10O2PbS2", "space_group": "P2_1/c", "property": "surface energy and band edges", "of": {"face": "(0 0 1)", "termination": "H, with H (out of HO) at 0.32 Å, half a plane of H2C4 at 0.66 Å, O (out of HO) at 0.93 Å, C at 1.10 Å and C at 1.44 Å beneath it as cut"}, "method": {"name": "r²SCAN+rVV10 on a slab, with HSE06 for the band edges that are marked so", "program": "dft", "known_error": "In our tests on ten faces, ionisation energies were on average 0.4 eV off in HSE06 and 0.8 in r²SCAN, and up to 1.1 and 1.7 too low (MgO), and seven faces' affinities 0.3 and 0.4 eV off on average, and up to 0.9 and 1.2; the surface energy is untested."}, "notes": ["The band edges are the crystal's own, and leave out the face's states in the gap.", "Layers, chains or molecules can stay where the learned potential left them, with forces under the limit, so the outer atoms' moves are unsure.", "The cut isn't flat, but goes round some atoms.", "The slab is bare and stoichiometric. A learned potential (PET-OMat) chose its cut and starting positions, from which r²SCAN+rVV10 relaxed it, with its middle held. A reconstruction may have been missed.", "The remaining notes are on the crystal's structure and ground state.", "Without spin–orbit coupling, the gap in r²SCAN+rVV10 of a compound of Pb, Bi or Po can be far wider than the real one, as it is in PbTe and Bi₂Te₃.", "With spin–orbit coupling a gap in r²SCAN+rVV10 is usually too narrow, so it needn't be nearer the real one than the gap without."], "caution": "The crystal's structure or ground state is in some doubt; see the notes after the results.", "structure": {"cell": {"a": 14.987, "b": 5.11, "c": 7.554, "beta": 97.71}, "sites": [["Pb", "2a", 0, 0, 0], ["H", "4e", 0.1932, 0.1408, 0.7084], ["H", "4e", 0.2325, 0.6422, 0.5048], ["H", "4e", 0.3529, 0.1419, 0.6652], ["H", "4e", 0.3927, 0.6445, 0.4637], ["H", "4e", 0.491, 0.335, 0.7531], ["C", "4e", 0.2007, -0.0009, 0.3576], ["C", "4e", 0.2364, 0.2985, 0.7645], ["C", "4e", 0.2581, 0.7008, 0.9295], ["C", "4e", 0.3267, 0.2975, 0.741], ["C", "4e", 0.3485, 0.7001, 0.9072], ["C", "4e", 0.3828, 0.0013, 0.3126], ["O", "4e", 0.4719, -0.0083, 0.2892], ["S", "4e", 0.0853, 0.502, 0.8846]], "relaxed_in": "r²SCAN+rVV10", "starting_structure": "a measured one from the Crystallography Open Database", "slab": {"atoms": 162, "thickness_A": 22.5, "surface_cell": {"a": 5.11, "b": 14.99, "gamma": 90.0}}}, "values": {"surface_energy_J_per_m2": 0.25, "ionisation_energy_eV": 4.79, "electron_affinity_eV": 3.43, "ionisation_energy_hse06_eV": 5.1, "electron_affinity_hse06_eV": 3.22, "gap_at_face_eV": 1.21, "filled_surface_states_above_valence_top_eV": 0.15, "tensile_surface_stress_averaged_over_directions_N_per_m": 0.1, "outer_atoms_move_out_from_slab_middle_A": {"H": 0.32}}, "ground_state": {"method": "r²SCAN+rVV10", "program": "dft", "energy_above_hull_meV_per_atom": 184, "magnetic_order": "none"}, "notes_on_the_results": {"notes": ["The cut breaks 2.6 Pb–S (3.01 Å) bonds per nm², besides 2.6 H···O (1.80 Å) hydrogen bonds, for the two new faces together.", "The values leave out spin–orbit coupling, which takes the crystal's gap from 1.37 to 1.11 eV, and can move both band edges.", "The remaining notes are on the crystal's structure and ground state.", "The crystal's relaxation moved far from the starting structure."]}, "run_times": {"this_property": ["The learned potential PET-OMat, first guess at the structure, which DFT may not use (54 atoms): 17 s on 4 vCPUs (Intel Xeon).", "The learned potential PET-OMat, screening and relaxations of candidate slabs, 4 runs: from 5.4 min (at most 128 atoms, 1 face) to 14 min (at most 200 atoms, 9 faces) on 16 vCPUs (Intel Xeon), summing to 33 min.", "r²SCAN+rVV10 relaxation in a fixed cell, 8 runs (cell with vacuum): from 38 s (108 atoms, 4 k-points, 12 steps) to 6.8 min (270 atoms, 4 k-points, 9 steps) on 16 vCPUs, summing to 28 min.", "r²SCAN+rVV10 single point, 15 runs: from 9 s (108 atoms, 3 k-points, cell with vacuum) to 2.9 min (270 atoms, 4 k-points, cell with vacuum) on 16 vCPUs, summing to 13 min.", "r²SCAN+rVV10 single point with band energies, 6 runs: from 8 s (54 atoms, 12 k-points, bands at 1 k-point) to 6.2 min (270 atoms, 4 k-points, bands at 13 k-points, cell with vacuum) on 16 vCPUs (Intel Xeon), summing to 17 min.", "HSE06 single point with band energies (54 atoms, 32 k-points, bands at 2 k-points): 55 s on 32 vCPUs (AMD EPYC).", "HSE06 single point, 4 runs (3 k-points, cell with vacuum): from 1.9 min (108 atoms) to 7.2 min (162 atoms) on 16 vCPUs (Intel Xeon), summing to 19 min.", "Together these used 30 vCPU-hours.", "These runs were for 4 cuts of its faces together."]}}